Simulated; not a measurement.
{"formula": "CaPd4Sn6", "space_group": "I-42m", "property": "Mössbauer parameters", "of": {"nucleus": "119Sn"}, "method": {"name": "r²SCAN", "program": "dft", "known_error": "In our tests its isomer shifts missed 27 measured ones by 0.12 mm/s on average, and its splittings were typically a quarter off, and too large for tin(II)."}, "notes": ["The parameters are for atoms at rest. Velocities are for the γ ray of 23.87 keV. The splitting has the sign of eQVzz, for the excited level's tabulated quadrupole moment Q of −132 mb (Stone, IAEA, INDC(NDS)-0833, 2021). A site's number counts its element's sites in the structure's order.", "The isomer shift is against CaSnO₃ or SnO₂, from the density at the nucleus by a straight line that is fitted to the measured shifts of 27 sites. How well it ranks similar crystals hasn't been tested.", "Spin–orbit coupling is left out, which can move the gradients at and beside Sn. In our tests it moved some heavy elements' by next to nothing, and Bi's in Bi₂Se₃ by over half."], "values": {"sites": {"Sn1": {"isomer_shift_mm_per_s": 1.93, "quadrupole_splitting_mm_per_s": -1.61, "Vzz_1e21_V_per_m2": 19.4, "asymmetry": 0.07, "Vzz_axis": "along c"}, "Sn2": {"isomer_shift_mm_per_s": 2.24, "quadrupole_splitting_mm_per_s": 1.4, "Vzz_1e21_V_per_m2": -16.1, "asymmetry": 0.53, "Vzz_axis": "at 17° to its shortest bond (to Pd)"}}, "mean_isomer_shift_mm_per_s": 2.14}, "structure": {"cell": {"a": 7.104, "c": 9.857}, "sites": [["Ca", "2a", 0, 0, 0], ["Pd", "8i", 0.1916, 0.1916, 0.4258], ["Sn", "4c", 0, 0.5, 0], ["Sn", "8i", 0.1605, 0.1605, 0.7041]], "relaxed_in": "r²SCAN", "starting_structure": "a calculated one from the Alexandria database"}, "ground_state": {"method": "r²SCAN", "program": "dft", "energy_above_hull_meV_per_atom": 85, "magnetic_order": "none"}, "notes_on_the_results": {"notes": ["By Löwdin's projections, Sn1's valence shell holds 1.43 s and 2.69 p electrons, of which the p orbital along the axis of Vzz holds 0.75 electrons, and the two across it 0.97 each on average; Sn2's valence shell holds 1.53 s and 2.59 p electrons, of which the p orbital along the axis of Vzz holds 0.98 electrons, and the two across it 0.80 each on average. These counts move charge from anions to cations, so they compare only between sites with like neighbours, and to about 0.03 electron. In our tests such counts followed large changes of a gradient, but not always those of about 10%. In a few test crystals an s electron was worth about +3.6 mm/s of shift, and a p electron −0.4."]}, "run_times": {"this_property": ["r²SCAN single point with electric field gradients (11 atoms, 9×9×9 k-mesh): 17 s on 16 vCPUs (AMD EPYC).", "r²SCAN single point with electric field gradients (11 atoms, 7×7×7 k-mesh): 33 s on 4 vCPUs (Intel Xeon).", "r²SCAN single point (11 atoms, 7×7×7 k-mesh): 46 s on 4 vCPUs (Intel Xeon).", "Together these used 9.8 vCPU-minutes."]}}